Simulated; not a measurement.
{"formula": "BaMgZn2Al", "space_group": "I-4m2", "property": "surface energy and work function", "of": {"face": "(1 0 1)", "terminations": ["Mg, with Zn at 0.56 Å beneath it as cut", "Ba, with Al at 1.06 Å beneath it as cut"]}, "method": {"name": "r²SCAN on a slab", "program": "dft", "known_error": "In our r²SCAN tests on four faces of Fe and Ni, work functions were 0.25 to 1.0 eV too low, and Fe's mean surface energy matched measurement; other magnets' are untested."}, "notes": ["The slab was started in the crystal's magnetic order, and no other was tried at the face.", "The surface stress is rough: in our test on one face of a metal, it went from 0.8 to 1.9 N/m with the mesh and the thickness.", "The cut breaks 14.2 Ba–Zn (3.50 Å), 10.7 Ba–Mg (3.65 Å), 7.1 Mg–Al (3.23 Å), 3.6 Ba–Al (3.65 Å), 3.6 Mg–Zn (2.74 Å) and 3.6 Zn–Al (2.74 Å) bonds per nm², for the two new faces together.", "The slab's two sides differ, so its energy and stress are their means, and any pair of numbers is in the order of the terminations.", "The slab is bare and stoichiometric. A learned potential (PET-OMat) chose its cut and starting positions, from which r²SCAN relaxed it, with its middle held. A reconstruction may have been missed, and no other thickness was tried."], "caution": "The crystal's structure or ground state is in some doubt; see the notes after the results.", "values": {"mean_surface_energy_J_per_m2": 0.83, "work_function_eV": [3.49, 2.02], "mean_tensile_surface_stress_averaged_over_directions_N_per_m": 0.3, "outer_atoms_move_out_from_slab_middle_A": [{"Mg": -0.27}, {"Ba": -0.06}]}, "structure": {"cell": {"a": 4.574, "c": 11.401}, "sites": [["Ba", "2a", 0, 0, 0], ["Mg", "2c", 0, 0.5, 0.25], ["Zn", "4e", 0, 0, 0.3819], ["Al", "2d", 0, 0.5, 0.75]], "relaxed_in": "r²SCAN", "starting_structure": "a calculated one from the Alexandria database", "slab": {"atoms": 15, "thickness_A": 12.7, "surface_cell": {"a": 4.57, "b": 6.55, "gamma": 110.4}}}, "ground_state": {"method": "r²SCAN", "program": "dft", "energy_above_hull_meV_per_atom": 24, "magnetic_order": "ferromagnetic", "kind_of_order_is_decided_in_this_method": false}, "notes_on_the_results": {"notes": ["Another cut of this face gives 0.88 J/m², as the mean of its two sides.", "The remaining notes are on the crystal's structure and ground state.", "The magnetic order is undecided, since no order with opposed spins was tried. DFT often gives a metal weak moments that the real one lacks, so this one's may not be real."]}, "run_times": {"this_property": ["The learned potential PET-OMat, first guess at the structure, which DFT may not use (5 atoms): 7 s on 4 vCPUs (AMD EPYC).", "The learned potential PET-OMat, screening and relaxations of candidate slabs, 3 runs (at most 96 atoms): from 34 s (1 face) to 3.2 min (13 faces) on 16 vCPUs (AMD EPYC), summing to 4.4 min.", "r²SCAN relaxation in a fixed cell, 10 runs (spin-polarised, cell with vacuum): from 61 s (10 atoms, 64 k-points, 5 steps) to 7.7 min (30 atoms, 24 k-points, 5 steps) on 16 vCPUs, summing to 27 min.", "r²SCAN single point, 10 runs: from 24 s (20 atoms, 81 k-points, cell with vacuum) to 14 min (30 atoms, 54 k-points, spin-polarised, cell with vacuum) on 16 vCPUs, summing to 24 min.", "r²SCAN single point, 3 runs: from 30 s (5 atoms, 12×12×12 k-mesh) to 2.5 min (5 atoms, 1,944 k-points) on 4 vCPUs (Intel Xeon), summing to 4.5 min.", "Together these used 15 vCPU-hours.", "These runs were for 5 cuts of its faces together."]}}